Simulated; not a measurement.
{"title": "A matched pair for the selective deposition of Mn: Mn(EtCp)₂, with no inhibitor, on TiN(100) and on SiO₂", "precursor": "Mn(EtCp)₂ [bis(ethylcyclopentadienyl)manganese]", "co-reactant": "H₂ [hydrogen]", "series": ["Selective deposition: each precursor, with no inhibitor, on two surfaces. The first is bare TiN(100), and the second is amorphous SiO₂ with 4.1 OH per nm²"], "method": "Plane-wave PAW DFT, on periodic slabs. Learned potentials quenched any glass and proposed the poses and paths, and r²SCAN+rVV10 refined the lowest, so it gives the structures, bond lengths and charges. The other functionals' energies are single points on those structures, with hybrids only where the slab has a gap. A lower pose or path may exist, and only a few sorts of first reaction were searched.", "known_errors": "Such calculations failed our test of whether they predict a measured selectivity. A kinetic rule, which we fixed beforehand, turned their energies into a call of growth on one surface, on the other, or with no selectivity. It was right for 22 of 50 published cases (44%), where always saying “no selectivity” is right for 25. Of the 25 selective cases it got 6 and had 3 backwards, and it called 9 of the other 25 selective. Where all the functionals agreed it was right for 19 of 38. On 24 further cases it got 11, as does that same guess. This tests the slabs, the energies and that rule together, and says nothing of any one energy's accuracy. The simpler comparisons of rates that are given here weren't tested themselves, and neither they nor the methods' agreement should be read as a forecast of whether or where a film grows. Each surface is one small, ideal patch, which is taken to stay as it is. A rate is that of the most reactive site that was found, however scarce, so a face with few such sites can seem as reactive as one with many. Steps, grain boundaries, dirt, later reactions, the precursor's decomposition in the gas and the growth of nuclei are left out, so a ratio of first steps' rates isn't a film's selectivity. This method's transition states missed our check against measurements: r²SCAN+rVV10 put 18 of 19, mostly of small molecules on silicon and metals, lower against the gas than experiments do, and was off by 0.38 eV on average (76% of their mean size, or 3.7 decades in a rate at 250 °C), and rev-vdW-DF2 by 0.30 eV (59%). A second check judged r²SCAN+rVV10's mean errors by pass marks that we fixed beforehand. Its measurements are mostly of small molecules, and its desorptions mostly of weakly bound ones, near 200 K. The 55 free-energy barriers to desorption from metals were 22% off, mostly too high, which passes, but is no better than guessing one value for all (rev-vdW-DF2 was 30% off, mostly too low, and misses). Without Au and Ag r²SCAN+rVV10's error is 32%, which would miss. The 31 on bare oxides and graphite were 18% off, which passes (rev-vdW-DF2 was 29% off, and misses). The 20 prefactors of desorption were 1.5 decades off, mostly too high, which only just passes, but is no better than guessing one value for all. The 16 free-energy barriers to a first reaction on metals were 26% off, mostly too low, which misses (rev-vdW-DF2 was 26% off, mostly too low, and misses). The 14 free-energy barriers to a layer's decomposition on metals were 51% off, mostly too high, which misses, and is no better than guessing one value for all (rev-vdW-DF2 was 50% off, and misses). The worst was four times too high, in a perfect layer that left its fragments no free site, and 3 more layers gave no value. The 10 chances that a precursor reacts at a collision were 4.2 decades off, too high in 8, which misses, and is no better than guessing one value for all (rev-vdW-DF2 was 4.0 decades off, too high in 8, and misses). About half of those references are our estimates from the dose that saturates a face, whereas the calculation is for its best site. The 12 chances that H₂ or CH₄ reacts at a collision with a metal were 1.6 decades off, too high in 12, which passes (rev-vdW-DF2 was 1.0 decades off, too high in 10, and passes). The 43 full layers' densities were 27% off, which misses. On metals the outcome was right for 42 of 43 molecules that react on heating, and 18 of 27 that leave whole, which misses. Another 5 of its slowest cases hadn't ended. No rate was checked for a precursor of Mo, Ru or Hf, on a native oxide, or for any precursor on a layer. The SiO₂ slab isn't in its lowest form. The values here count from the slab as it was prepared, unless they say otherwise.", "definitions": "Energies are electronic ones, in eV, with no zero-point term. A binding energy, a top and a reaction energy count from the surface and the molecule apart, and are negative where they lie lower. A reaction's top is its highest saddle, or what stands in for one, and its products may lie higher still. Its barrier is that top above the whole molecule's bound state, as it's given. No barrier was searched between that state and the gas or a path's start, so the desorption barrier is taken as the binding's size. A reaction's values are those of the site where its path was followed, and its product may lie lower at another. A table of the fastest reaction's rates takes each method's own fastest at each temperature. A star marks what is bound to the surface, and ·H a molecule or ligand that has taken up a hydrogen.", "rates": {"about": "Rates are by transition-state theory, from each named method's energies on r²SCAN+rVV10's structures, with a value for each temperature. The spread is the range of the methods' logarithms. rev-vdW-DF2 and optB88-vdW are close kin, so their agreement shows little. Gases are ideal, with their translation, rigid rotation, symmetry number and spin. Calculated vibrations are r²SCAN+rVV10's harmonic ones, of the whole molecule and of the surface's light atoms that it engages. A small imaginary one counts as real, and any under 50 cm⁻¹ is raised to that. Estimated vibrations come from a rule of ours, which turns a gas's rigid motions into soft vibrations and is fitted to calculated ones, so their prefactors are only typical ones. On 919 calculated states, most of them outside that fit, it misses the free energy's thermal part by 12% on average (about 13-fold in a rate at 280 °C), and by far more with bulky ligands, so it's shifted to match a like calculated state where there is one. Every site is taken to cover 0.2 nm², to match the calculated one, to ignore its neighbours and to trap each molecule that strikes it while it's empty. Desorption follows from that by detailed balance. “At once” marks a constant over kT/h, about 10¹³ s⁻¹, where this theory fails and no spread is given. A reaction's rate is how fast an unreacted site is converted for good, if that were its only reaction. A product can fall back until its by-product leaves, or until a further step uses it up, which is assumed to take a second. Only the time that a site spends unreacted is counted, so a rate can exceed that step's. An H atom that splits off an arriving molecule on a metal is assumed not to return. The rate includes the wait for a molecule, so it can't exceed the collisions, and methods that all reach that limit may still differ on the barrier. Tunnelling, other conformers and a weakly bound molecule's free gliding are left out, so the spread isn't the whole error. These are single steps on an ideal face, and not rates of growth.", "celsius": [150, 250, 350], "pressures_Pa": {"precursor": 10, "co-reactant": 100}}, "surfaces": {"TiN(100)": {"is": "bare TiN(100)", "work_function_eV": {"r²SCAN+rVV10": 2.79}}, "SiO₂": {"is": "amorphous SiO₂ with 4.1 OH per nm²", "note": "This is one patch of 1.5 nm² of one glass, whose sites differ from each other and from other patches'. It has strained small rings, and hollows about 5 Å deep.", "slab's_band_edges_from_the_vacuum_eV": {"r²SCAN+rVV10": {"highest_filled": -8.15, "lowest_empty": -1.93}, "HSE06-D3(BJ)": {"highest_filled": -9.09, "lowest_empty": -1.75}}}}, "precursor_on_the_clean_surfaces": {"TiN(100)": {"cell": "1.16 nm², 104 atoms before the gas, 3×3 k-points and 510 eV", "doubts": ["Some of these results are doubtful; see the notes after them."], "whole_molecule": {"shortest_distances_Å": {"its Mn to the face's N": 1.99, "its C to the face's Ti": 2.59}, "its_most_stretched_bond": "Mn–C, by 91%", "bader_charge_of_the_bound_molecule_e": -0.35, "binding_energy_eV": {"r²SCAN+rVV10": -1.82, "rev-vdW-DF2": -1.76, "optB88-vdW": -2.03, "spread": "0.27 eV (15%)"}, "vibrations": "calculated"}, "fastest_reaction_by_r²SCAN+rVV10_at_250_C": {"doubts": ["Some of these results are doubtful; see the notes after them."], "sort": "scission of one of its C–H bonds on the face's metal atoms", "lengths_at_its_top_Å": {"C–H, parting": 1.69}, "bader_charge_of_the_gas's_atoms_at_its_end_e": -0.69, "vibrations": "calculated and estimated", "log10_prefactor_per_second_at_250_C": 12.3, "notes_on_the_results": {"doubts": ["By r²SCAN+rVV10 at 250 °C its H could return within a second, so its rate holds only if that H is carried off.", "Its product is only a shoulder just past the saddle, and no settled form of it was found.", "On its path the molecule comes near its periodic image, so the values include that contact."]}}, "other_reactions": [{"doubts": ["Some of these results are doubtful; see the notes after them."], "notes_on_the_results": {"doubts": ["One of its bonds parts where no saddle was located, so its saddle is that of another stage.", "On its path the molecule comes near its periodic image, so the values include that contact."]}}], "notes_on_the_results": {"doubts": ["The bound molecule comes within 2.7 Å of its periodic image, so its energy includes that contact.", "The bound molecule has a bond far longer than in the gas (Mn–C, by 91%), so it's only loosely called whole. Its binding, and the barriers that count from it, are those of a molecule that has already opened or partly come apart."]}}}, "co_reactant_on_the_clean_surface": {"TiN(100)": {"cell": "1.16 nm², 104 atoms before the gas, 3×3 k-points and 510 eV", "whole_molecule": {"shortest_distances_Å": {"its H to the face's Ti": 2.24}, "bader_charge_of_the_bound_molecule_e": -0.02, "binding_energy_eV": {"r²SCAN+rVV10": -0.18, "rev-vdW-DF2": -0.12, "optB88-vdW": -0.13, "spread": "0.06 eV (33%)"}, "vibrations": "calculated", "desorption": {"log10_rate_constant_per_second": {"r²SCAN+rVV10": ["at once", "at once", "at once"], "rev-vdW-DF2": ["at once", "at once", "at once"], "optB88-vdW": ["at once", "at once", "at once"]}}}, "fastest_reaction_by_r²SCAN+rVV10_at_250_C": {"equation": "H₂ → H* + H*, on the face's metal atoms", "doubts": ["Some of these results are doubtful; see the notes after them."], "sort": "scission of its H–H bond on the face's metal atoms", "lengths_at_its_top_Å": {"H–H, parting": 1.4}, "bader_charge_of_the_gas's_atoms_at_its_end_e": -1.01, "barrier_eV": {"r²SCAN+rVV10": 1.18, "rev-vdW-DF2": 1.27, "optB88-vdW": 1.26, "spread": "0.09 eV (8%)"}, "top_eV": {"r²SCAN+rVV10": 1.01, "rev-vdW-DF2": 1.16, "optB88-vdW": 1.13, "spread": "0.15 eV (15%)"}, "reaction_energy_eV": {"r²SCAN+rVV10": 0.34, "rev-vdW-DF2": 0.64, "optB88-vdW": 0.52, "spread": "0.30 eV (88%)"}, "vibrations": "calculated", "log10_prefactor_per_second_at_250_C": 12.2, "notes_on_the_results": {"doubts": ["By r²SCAN+rVV10 at 250 °C its H could return within a second, so its rate holds only if that H is carried off."]}}, "log10_rate_of_the_fastest_reaction_per_site_per_second": {"r²SCAN+rVV10": [-7.3, -5.1, -3.6], "rev-vdW-DF2": [-9.1, -6.6, -4.8], "optB88-vdW": [-8.8, -6.3, -4.6], "spread": [1.5]}, "other_reactions": [{"equation": "H₂ → H* + H*, with one H going to the face's N", "r²SCAN+rVV10": {"top_eV": 0.68, "reaction_energy_eV": 0.59}, "notes_on_the_results": {"doubts": ["At 250 °C its product mostly falls back."]}}]}}, "comparison": {"about": "These are calculated steps on ideal slabs, and no forecast of whether or where a film grows, even where the methods agree. A rule that we built on such steps called 22 of 50 published cases of selective deposition rightly (44%), where always saying “no selectivity” gets 25. What follows comes from the same states as the rates above. The precursor's uptake is how often an empty site gains it for at least a second. Where the bound molecule stays that long, every collision is assumed to count, less any that a calculated saddle before that state turns back. Otherwise it's the collisions times the chance of its likeliest reaction that leaves its central atom there. It has a range where a product can fall back or carry that atom off, or where the whole molecule, if it ignored its neighbours, would fill most sites but leaves within a second, as the further step that uses that state up takes a second or no time. Where r²SCAN+rVV10 has a by-product leave within that second, its calculated exit is the further step, and gives no range.", "log10_of_the_precursor's_uptake_on_TiN(100)_over_that_on_SiO₂": {"r²SCAN+rVV10": [0.0, 0.0, 0.1], "rev-vdW-DF2": [0.0, 0.3], "optB88-vdW": [0.0, 0.0, 0.0]}, "at_250_C": "By r²SCAN+rVV10, on TiN(100) the precursor is taken up by reacting (Mn(EtCp)₂ → C₁₄H₁₇Mn* + H*, by C–H scission, on the face's metal atoms), at about 10^4 s⁻¹. On TiN(100) that holds only if the H that it loses doesn't return. On SiO₂ the precursor is taken up by reacting (O–H* + Mn(EtCp)₂ → O–Mn(EtCp)* + EtCpH), at about 10^4 s⁻¹. Its calculated uptake is within tenfold on the two by all 3 methods. It's over 1 s⁻¹ on both by all 3 methods."}}